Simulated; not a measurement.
{"formula": "Cs2ThBr4F2", "space_group": "C2/m", "property": "band gap", "method": {"name": "HSE06, without phonons or spin–orbit coupling, but for the values that name the coupling", "program": "dft"}, "notes": ["The change that spin–orbit coupling makes to the gap is from HSE06 made self-consistent with it.", "Coordinates of k are in the reciprocal axes of the conventional cell."], "values": {"band_gap_eV": 5.32, "gap_type": "indirect", "valence_top_at": "zone-boundary point k = (0, 0, 0.5)", "conduction_bottom_at": "Γ", "least_direct_gap_eV": 5.49, "least_direct_gap_at": "Γ", "band_gap_with_spin_orbit_eV": 5.28, "least_direct_gap_with_spin_orbit_eV": 5.42}, "structure": {"cell": {"a": 12.363, "b": 8.123, "c": 6.105, "beta": 102.32}, "sites": [["Cs", "4i", 0.3325, 0, 0.674], ["Th", "2a", 0, 0, 0], ["Br", "8j", 0.1041, 0.2578, 0.7922], ["F", "4i", 0.1396, 0, 0.277]], "relaxed_in": "r²SCAN+rVV10", "starting_structure": "a calculated one from the Alexandria database"}, "ground_state": {"method": "r²SCAN+rVV10", "program": "dft", "energy_above_hull_meV_per_atom": 66, "band_gap_eV": 4.67, "band_gap_with_spin_orbit_eV": 4.63, "magnetic_order": "none"}, "notes_on_the_results": {"on_the_method": {"known_error": "In our tests on ten ionic halides to which it gave 4 to 6 eV, HSE06 was 1.1 to 2.6 eV narrower than the measured band gap."}}, "run_times": {"this_property": ["HSE06 single point with band energies, 2 runs (9 atoms): 13 s (12 k-points, bands at 1 k-point) and 21 s (3×3×3 k-mesh, bands at 6 k-points) on 16 vCPUs (Intel Xeon).", "HSE06+SOC single point with band energies (9 atoms, 12 k-points, bands at 1 k-point): 45 s on 16 vCPUs (Intel Xeon).", "Together these used 21 vCPU-minutes."]}}